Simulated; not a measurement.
{"formula": "ScPdAg2", "space_group": "Pmmn", "property": "electric field gradients and quadrupole couplings", "method": {"name": "r²SCAN", "program": "our DFT code", "known_error": "In our tests on 74 crystals, 83 quadrupole couplings of various elements lay typically 10% from the measured ones, and within 25% four times in five, though small ones can be far off."}, "notes": ["The gradients are for atoms at rest. Vzz is the tensor's principal value of largest size. A coupling is the size of eQVzz/h, for the isotope's tabulated quadrupole moment Q (Stone, IAEA, INDC(NDS)-0833, 2021).", "The gradient at Pd is what is left of large parts that cancel. In our repeats of gradients over 0.3 × 10²¹ V/m² that passed our other checks, our DFT code's and VASP's sizes differed by over a quarter at 3 of 36 sites of Pd and 12 of 55 of Pt."], "caution": "Some of these results are doubtful; see the notes after them.", "structure": {"origin_choice": 2, "cell": {"a": 4.811, "b": 5.487, "c": 5.218}, "sites": [["Sc", "2a", 0.25, 0.25, 0.1309], ["Pd", "2b", 0.25, 0.75, 0.1515], ["Ag", "4e", 0.25, 0.5021, 0.6462]], "relaxed_in": "r²SCAN", "starting_structure": "a calculated one from the Alexandria database"}, "values": {"sites": {"Sc": {"Vzz_1e21_V_per_m2": -1.76, "asymmetry": 0.79, "Vzz_axis": "along a", "isotope": "45Sc", "quadrupole_coupling_size_MHz": 9.39, "highest_NQR_line_MHz": 1.88}, "Pd": {"Vzz_1e21_V_per_m2": 14.6, "asymmetry": 0.46, "isotope": "105Pd", "quadrupole_coupling_size_MHz": 233, "highest_NQR_line_MHz": 67.3}, "Ag": {"Vzz_1e21_V_per_m2": -0.47, "asymmetry": 0.0}}}, "ground_state": {"method": "r²SCAN", "program": "our DFT code", "energy_above_hull_meV_per_atom": 6, "magnetic_order": "none"}, "notes_on_the_results": {"notes": ["At Pd and Ag, a coarser mesh of k-points may change the gradient by up to a quarter, or by 0.04 × 10²¹ V/m² where it is small."]}, "run_times": {"this_property": ["Our DFT code, r²SCAN single point with electric field gradients, 2 runs (8 atoms): 15 s (1,400 k-points) and 21 s (2,904 k-points) on 16 vCPUs (AMD EPYC)."]}}